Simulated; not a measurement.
{"formula": "NaZnPO4", "space_group": "P2_1/c", "property": "effective masses", "method": {"name": "r²SCAN without spin–orbit coupling or phonons, as the bare bands' conductivity masses, averaged over each edge's carriers at 300 K", "program": "The DFT code and BoltzTraP2 26.3.1", "known_error": "We have no test on bands as narrow as its holes', whose masses depend strongly on the functional, and whose real carriers often hop as small polarons, while in our tests the electrons' masses of 12 semiconductors were 8% off HSE06's."}, "notes": ["A carrier's mass is the harmonic mean over directions.", "The distance to the next band is the least at one k-point, among the states within 0.1 eV of the edge.", "Coordinates of k are in the reciprocal axes of the conventional cell.", "The remaining notes are on the crystal's structure and ground state.", "The gap in r²SCAN is typically 20 to 30% too narrow, by our tests."], "values": {"electron_mass_mₑ": 0.5, "electron_masses_by_direction_mₑ": {"at 12° from the normal to the bc plane": 0.49, "along b": 0.5, "at 12° from c": 0.52}, "electron_density_of_states_mass_mₑ": 0.5, "effective_density_of_conduction_states_at_300_K_per_cm3": 8.8e+18, "conduction_bottom_at": "Γ", "distance_to_the_next_conduction_band_eV": 1.48, "hole_mass_mₑ": 5.7, "hole_masses_by_direction_mₑ": {"along b": 3.4, "at 20° from [101]": 7.2, "at 15° from [10−1]": 11}, "hole_density_of_states_mass_mₑ": 7.7, "effective_density_of_valence_states_at_300_K_per_cm3": 5.3e+20, "valence_top_at": "zone-boundary point k = (0.5, 0, 0)", "distance_to_the_next_valence_band_eV": 0.0}, "structure": {"cell": {"a": 5.201, "b": 9.957, "c": 8.991, "beta": 124.95}, "sites": [["Na", "4e", 0.2007, 0.1164, 0.4841], ["Zn", "4e", 0.3019, 0.6699, 0.5068], ["P", "4e", 0.4202, 0.0983, 0.2195], ["O", "4e", 0.1126, 0.1265, 0.202], ["O", "4e", 0.3055, 0.6441, 0.087], ["O", "4e", 0.4164, 0.1745, 0.0701], ["O", "4e", 0.4724, 0.553, 0.714]], "relaxed_in": "r²SCAN", "starting_structure": "a calculated one from the Materials Project"}, "ground_state": {"method": "r²SCAN", "program": "dft", "energy_above_hull_meV_per_atom": 0, "magnetic_order": "none"}, "run_times": {"this_property": ["r²SCAN single point with band energies, 5 runs (28 atoms, 24 k-points): from 16 s (bands at 52 k-points) to 41 s (bands at 320 k-points) on 16 vCPUs (AMD EPYC), summing to 2.6 min.", "BoltzTraP2, band interpolation and Boltzmann transport (28 atoms, 9 bands, 562 irreducible k-points): 6 s on 4 vCPUs (Intel Xeon).", "Together these used 43 vCPU-minutes."]}}